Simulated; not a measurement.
{"material": "amorphous Si₀.₇Hf₀.₃O₂ on GaAs", "family": "amorphous insulators on silicon, germanium and other cubic channels", "design": {"channel": "GaAs", "host": "Si", "guest": "Hf", "share": 0.3, "nitrogen": 0}, "what": "one periodic stack of amorphous Si₀.₇Hf₀.₃O₂ and GaAs(001), with two interfaces", "formula": "Ga48Hf14As40O106Si33", "method": "A stack is periodic, with two abrupt interfaces on GaAs(001), and has no native oxide, interlayer, hydrogen or fixed charge. Both of the channel's faces end in Ga. The insulator has just enough extra anions to take the electrons of the faces' cut bonds. The insulator was melted and quenched between the faces by the learned potential PET-MAD, with every mass set to 25 u, under restraints that keep the channel whole, its back bonds free of anions, the anions apart and the film unpolarised. Then r²SCAN relaxed it for up to about eight steps at one k-point, with the channel's inner planes held, and lined up the two sides by the potentials at their atoms. The insulator's edges are medians over 6 cells of the glass alone, which PET-MAD quenched and r²SCAN relaxed. They are from PBE0 with 1/ε∞ of exact exchange, in one snapshot of PET-MAD's zero-point and 300 K vibrations. The channel's edges are HSE06's at r²SCAN's lattice, with the valence edge raised as spin–orbit coupling raises r²SCAN's. The code is our DFT code, but for the channel's lattice and spin–orbit shift and the glass's ε∞, which are VASP's.", "check_against_measurements": {"summary": "This method failed its check, against internal photoemission from one group on 12 channels and photoemission from seven groups on silicon. Between channels, a change in the insulator's conduction edge over the channel's valence edge was 0.68 eV off (root mean square), where 0.5 was allowed and predicting no change gives 0.70. A change of insulator was 0.69 eV off for electrons, against 0.64, and 0.87 for holes, against 0.92. Without silica, both were about twice as far off as predicting no change. Against internal photoemission, the conduction edges of insulators other than silica lay 0.5 eV too low on silicon, on average, and 0.5 eV too high on germanium. Barriers for holes were 0.7 eV too high on average, and Al₂O₃'s and HfO₂'s on silicon 0.9 to 2.3 eV too high. Nine of the alloy channels weren't compared, SiGe among them. The channel's gap, which the barrier for electrons subtracts, is unchecked, as are the density, the permittivity and the bonds.", "properties": {}}, "caveats": ["The potential feels no long-range field, and it sets where the ions near the interface end up, and so the interface's dipole. Melting eight pairs again in r²SCAN moved their mean barriers by up to 0.7 eV, and the standard errors leave that out.", "A stack has a gap if r²SCAN gives it over 0.3 eV at its one k-point. The others are averaged in, and the mean is unsound if they are the majority.", "By our own rule, a cell is partly crystallised if its cations' strongest Bragg peak is over half a perfect crystal's. Glassy ones have 0.15 to 0.4 of it, and some lie between.", "The hybrid's gaps of these glasses can miss those of real films by about 2 eV either way. Silica's is 9.9 eV against a measured 8.9 (Afanas'ev and Stesmans, 2000)."], "this_stack": {"electron_barrier_ev": 2.166, "hole_barrier_ev": 5.049, "r2scan_gap_at_one_k_point_ev": 1.733}, "mean_of_all_stacks": {"electron_barrier_ev": 3.045, "hole_barrier_ev": 4.17, "percent_with_a_gap": 100.0}, "partly_crystallised": false, "strongest_bragg_peak_of_the_cations": 0.177, "mean_atom_of_the_channel_faces": {"bonds_to_insulator_anions": 2.0, "bonds_to_insulator_cations": 0.0, "bonds_along_the_face": 0.0, "share_with_under_four_bonds": 0.062}, "largest_force_left_ev_angstrom": 0.098, "quench_ps": 13.8, "structure_from_learned_potential": {"lattice_angstrom": [[11.336, 0.0, 0.0], [0.0, 11.336, 0.0], [0.0, 0.0, 33.202]], "sites_fractional": [["Ga", 0.0288, 0.0424, 0.4308], ["Ga", 0.2507, 0.2356, 0.4301], ["Ga", 0.0564, 0.5049, 0.4367], ["Ga", 0.2488, 0.7245, 0.4297], ["Ga", 0.5211, 0.0105, 0.4237], ["Ga", 0.716, 0.2255, 0.4149], ["Ga", 0.521, 0.5452, 0.4233], ["Ga", 0.7396, 0.728, 0.4341], ["As", 0.1431, 0.3756, 0.3855], ["As", 0.3743, 0.1184, 0.3843], ["As", 0.1325, 0.8833, 0.391], ["As", 0.3781, 0.6353, 0.3792], ["As", 0.6219, 0.3868, 0.3829], ["As", 0.884, 0.1318, 0.3843], ["As", 0.636, 0.8689, 0.3859], ["As", 0.8898, 0.6182, 0.3933], ["Ga", 0.0075, 0.2599, 0.342], ["Ga", 0.2486, 0.9956, 0.3421], ["Ga", 0.9997, 0.7527, 0.347], ["Ga", 0.2567, 0.5026, 0.3407], ["Ga", 0.4982, 0.252, 0.3417], ["Ga", 0.7533, 0.9988, 0.3421], ["Ga", 0.5052, 0.7585, 0.3405], ["Ga", 0.7624, 0.5068, 0.344], ["As", 0.125, 0.125, 0.2988], ["As", 0.375, 0.375, 0.2988], ["As", 0.125, 0.625, 0.2988], ["As", 0.375, 0.875, 0.2988], ["As", 0.625, 0.125, 0.2988], ["As", 0.875, 0.375, 0.2988], ["As", 0.625, 0.625, 0.2988], ["As", 0.875, 0.875, 0.2988], ["Ga", 0.0, 0.0, 0.2561], ["Ga", 0.25, 0.25, 0.2561], ["Ga", 0.0, 0.5, 0.2561], ["Ga", 0.25, 0.75, 0.2561], ["Ga", 0.5, 0.0, 0.2561], ["Ga", 0.75, 0.25, 0.2561], ["Ga", 0.5, 0.5, 0.2561], ["Ga", 0.75, 0.75, 0.2561], ["As", 0.125, 0.375, 0.2134], ["As", 0.375, 0.125, 0.2134], ["As", 0.125, 0.875, 0.2134], ["As", 0.375, 0.625, 0.2134], ["As", 0.625, 0.375, 0.2134], ["As", 0.875, 0.125, 0.2134], ["As", 0.625, 0.875, 0.2134], ["As", 0.875, 0.625, 0.2134], ["Ga", 0.0, 0.25, 0.1707], ["Ga", 0.25, 0.0, 0.1707], ["Ga", 0.0, 0.75, 0.1707], ["Ga", 0.25, 0.5, 0.1707], ["Ga", 0.5, 0.25, 0.1707], ["Ga", 0.75, 0.0, 0.1707], ["Ga", 0.5, 0.75, 0.1707], ["Ga", 0.75, 0.5, 0.1707], ["As", 0.125, 0.125, 0.128], ["As", 0.375, 0.375, 0.128], ["As", 0.125, 0.625, 0.128], ["As", 0.375, 0.875, 0.128], ["As", 0.625, 0.125, 0.128], ["As", 0.875, 0.375, 0.128], ["As", 0.625, 0.625, 0.128], ["As", 0.875, 0.875, 0.128], ["Ga", 0.993, 0.0029, 0.0857], ["Ga", 0.2537, 0.2502, 0.0869], ["Ga", 0.993, 0.5064, 0.0866], ["Ga", 0.2486, 0.7559, 0.0848], ["Ga", 0.4931, 0.0033, 0.0864], ["Ga", 0.7518, 0.2537, 0.0833], ["Ga", 0.4994, 0.4997, 0.0832], ["Ga", 0.7499, 0.7498, 0.0869], ["As", 0.1301, 0.3795, 0.0481], ["As", 0.3724, 0.1286, 0.0421], ["As", 0.1138, 0.8788, 0.0438], ["As", 0.3698, 0.6301, 0.0399], ["As", 0.6301, 0.3798, 0.0393], ["As", 0.8738, 0.1242, 0.0384], ["As", 0.6166, 0.8751, 0.0465], ["As", 0.8556, 0.615, 0.0461], ["Ga", 0.0129, 0.2597, 0.0041], ["Ga", 0.2188, 0.027, 0.0037], ["Ga", 0.9869, 0.7367, 0.0078], ["Ga", 0.2159, 0.5248, 0.002], ["Ga", 0.5186, 0.2344, 0.0008], ["Ga", 0.7187, 0.0083, 0.0021], ["Ga", 0.515, 0.7388, 0.9997], ["Ga", 0.7109, 0.5024, 0.9817], ["O", 0.525, 0.8065, 0.5228], ["O", 0.327, 0.8931, 0.8908], ["O", 0.5882, 0.2254, 0.9009], ["O", 0.087, 0.8564, 0.6587], ["O", 0.2478, 0.701, 0.7774], ["Si", 0.9764, 0.5101, 0.9552], ["Si", 0.4983, 0.0087, 0.8243], ["O", 0.7557, 0.368, 0.6666], ["O", 0.4083, 0.4664, 0.8145], ["Hf", 0.9904, 0.8806, 0.7158], ["O", 0.3756, 0.417, 0.5288], ["O", 0.2568, 0.5016, 0.8725], ["O", 0.3441, 0.9972, 0.7372], ["Si", 0.9126, 0.1262, 0.8749], ["O", 0.1319, 0.1556, 0.9743], ["O", 0.8574, 0.4889, 0.7249], ["Si", 0.1899, 0.4607, 0.913], ["O", 0.1526, 0.2914, 0.5329], ["Si", 0.1715, 0.6039, 0.7531], ["O", 0.9192, 0.8023, 0.9639], ["O", 0.5174, 0.394, 0.5891], ["O", 0.4728, 0.8, 0.9495], ["O", 0.6951, 0.7448, 0.8906], ["O", 0.1123, 0.1754, 0.4594], ["O", 0.1629, 0.983, 0.8014], ["O", 0.1689, 0.8477, 0.7236], ["O", 0.9562, 0.9285, 0.772], ["Si", 0.7669, 0.9943, 0.6513], ["Si", 0.2215, 0.6125, 0.5889], ["Si", 0.6839, 0.6439, 0.7755], ["Si", 0.3469, 0.0663, 0.6954], ["O", 0.4182, 0.4647, 0.4542], ["Hf", 0.277, 0.8769, 0.7738], ["O", 0.9927, 0.1574, 0.7777], ["O", 0.0351, 0.5968, 0.7686], ["Si", 0.2031, 0.216, 0.5702], ["Hf", 0.085, 0.0307, 0.6373], ["O", 0.447, 0.6436, 0.865], ["O", 0.4739, 0.9902, 0.4803], ["O", 0.2606, 0.0994, 0.5499], ["O", 0.437, 0.033, 0.9267], ["O", 0.4686, 0.4224, 0.8893], ["O", 0.8265, 0.9302, 0.6909], ["O", 0.718, 0.7169, 0.5626], ["O", 0.1535, 0.6195, 0.4535], ["Hf", 0.5594, 0.7712, 0.8562], ["O", 0.1404, 0.9319, 0.5841], ["O", 0.9508, 0.1981, 0.5184], ["O", 0.054, 0.5112, 0.914], ["Si", 0.2016, 0.7728, 0.6769], ["O", 0.6508, 0.6613, 0.9808], ["O", 0.3569, 0.5703, 0.5877], ["O", 0.7767, 0.8233, 0.4769], ["O", 0.558, 0.3107, 0.4971], ["O", 0.6375, 0.7419, 0.8064], ["O", 0.9171, 0.7283, 0.7062], ["O", 0.3417, 0.8103, 0.6719], ["O", 0.5783, 0.0768, 0.7923], ["O", 0.3957, 0.0898, 0.8463], ["Si", 0.8955, 0.875, 0.4953], ["O", 0.9746, 0.0286, 0.8456], ["O", 0.5581, 0.3029, 0.7929], ["O", 0.7064, 0.9239, 0.9531], ["O", 0.9281, 0.3942, 0.7904], ["Si", 0.2724, 0.9656, 0.5645], ["Si", 0.4547, 0.2591, 0.5967], ["O", 0.7791, 0.4955, 0.584], ["O", 0.2596, 0.4146, 0.6681], ["Hf", 0.0301, 0.7916, 0.5598], ["O", 0.6228, 0.1288, 0.4454], ["Si", 0.0304, 0.184, 0.7262], ["Si", 0.541, 0.3474, 0.9222], ["O", 0.2225, 0.1013, 0.9009], ["O", 0.9211, 0.268, 0.7147], ["Si", 0.341, 0.0388, 0.8873], ["Si", 0.5766, 0.7159, 0.5557], ["Hf", 0.8561, 0.1055, 0.5557], ["O", 0.3061, 0.8893, 0.5258], ["O", 0.1677, 0.6426, 0.703], ["O", 0.1761, 0.3179, 0.916], ["O", 0.6506, 0.4224, 0.9394], ["O", 0.8455, 0.5704, 0.9521], ["Si", 0.3963, 0.5106, 0.8606], ["Si", 0.7957, 0.6352, 0.5933], ["Si", 0.6259, 0.1973, 0.7709], ["Si", 0.1343, 0.187, 0.9251], ["O", 0.8181, 0.61, 0.7887], ["O", 0.9928, 0.771, 0.5034], ["Hf", 0.2975, 0.3487, 0.7194], ["Si", 0.5608, 0.154, 0.678], ["O", 0.1779, 0.6992, 0.5549], ["Si", 0.8756, 0.3877, 0.6912], ["Hf", 0.764, 0.7542, 0.9442], ["O", 0.3129, 0.2721, 0.5972], ["Hf", 0.4709, 0.8681, 0.6362], ["O", 0.6284, 0.6268, 0.4506], ["O", 0.9567, 0.3766, 0.9713], ["O", 0.4794, 0.0284, 0.6732], ["O", 0.6106, 0.5243, 0.7813], ["O", 0.7929, 0.0806, 0.8939], ["Si", 0.4457, 0.4947, 0.5607], ["O", 0.929, 0.6872, 0.5919], ["Si", 0.3773, 0.8957, 0.938], ["O", 0.8979, 0.9263, 0.5438], ["Si", 0.4273, 0.3631, 0.4863], ["O", 0.2397, 0.0527, 0.6639], ["Si", 0.913, 0.5237, 0.7682], ["O", 0.4479, 0.4195, 0.7371], ["O", 0.9458, 0.986, 0.4716], ["O", 0.3503, 0.2485, 0.4736], ["O", 0.9812, 0.4281, 0.6627], ["Si", 0.0569, 0.2685, 0.4962], ["O", 0.2751, 0.915, 0.9696], ["O", 0.8805, 0.0213, 0.621], ["O", 0.5012, 0.168, 0.564], ["O", 0.3936, 0.2004, 0.7007], ["O", 0.2649, 0.5036, 0.9513], ["O", 0.0017, 0.1607, 0.9108], ["O", 0.0214, 0.0655, 0.6984], ["O", 0.607, 0.1895, 0.7229], ["O", 0.0613, 0.5918, 0.9869], ["Si", 0.5043, 0.4315, 0.7807], ["Hf", 0.7034, 0.3634, 0.6105], ["Si", 0.4177, 0.8622, 0.4964], ["O", 0.5292, 0.2456, 0.6399], ["O", 0.7851, 0.2344, 0.5886], ["O", 0.4523, 0.308, 0.9584], ["O", 0.8965, 0.2402, 0.8457], ["O", 0.5769, 0.9604, 0.8633], ["O", 0.7661, 0.2141, 0.7802], ["Hf", 0.6328, 0.0665, 0.9159], ["O", 0.6666, 0.8861, 0.645], ["O", 0.6695, 0.6966, 0.7303], ["O", 0.6236, 0.1228, 0.9772], ["Hf", 0.5618, 0.1388, 0.5069], ["O", 0.0221, 0.3915, 0.4757], ["O", 0.5172, 0.7458, 0.5991], ["Hf", 0.128, 0.5124, 0.6555], ["O", 0.7117, 0.0851, 0.5263], ["O", 0.1992, 0.6782, 0.634], ["Si", 0.0253, 0.0162, 0.8009], ["O", 0.2146, 0.4708, 0.7522], ["O", 0.3713, 0.7894, 0.4591], ["O", 0.433, 0.8889, 0.8089], ["O", 0.3739, 0.9518, 0.5983], ["Hf", 0.7595, 0.7521, 0.6844], ["O", 0.1, 0.1717, 0.6016], ["O", 0.7476, 0.6446, 0.6395], ["O", 0.69, 0.11, 0.6595], ["O", 0.1397, 0.4986, 0.5971], ["O", 0.5444, 0.5808, 0.5434], ["Si", 0.8887, 0.2604, 0.7981], ["O", 0.1596, 0.2336, 0.7285]]}, "structure_after_r2scan": {"lattice_angstrom": [[11.336, 0.0, 0.0], [0.0, 11.336, 0.0], [0.0, 0.0, 33.202]], "sites_fractional": [["Ga", 0.0215, 0.0384, 0.4285], ["Ga", 0.2472, 0.2282, 0.4292], ["Ga", 0.0475, 0.5007, 0.434], ["Ga", 0.2423, 0.7202, 0.4272], ["Ga", 0.5161, 0.0057, 0.4213], ["Ga", 0.7141, 0.2232, 0.4142], ["Ga", 0.5134, 0.537, 0.4207], ["Ga", 0.7306, 0.7215, 0.4325], ["As", 0.1414, 0.3712, 0.3849], ["As", 0.3713, 0.1156, 0.383], ["As", 0.1285, 0.8809, 0.3904], ["As", 0.3737, 0.633, 0.3776], ["As", 0.6215, 0.3838, 0.3818], ["As", 0.8805, 0.1307, 0.3826], ["As", 0.6339, 0.8659, 0.385], ["As", 0.8854, 0.6156, 0.3927], ["Ga", 0.0062, 0.2586, 0.3413], ["Ga", 0.2453, 0.9925, 0.3413], ["Ga", 0.9973, 0.7503, 0.3465], ["Ga", 0.2534, 0.4992, 0.3401], ["Ga", 0.4967, 0.2501, 0.3414], ["Ga", 0.7509, 0.9972, 0.3415], ["Ga", 0.5032, 0.7563, 0.3398], ["Ga", 0.761, 0.5054, 0.3432], ["As", 0.125, 0.125, 0.2988], ["As", 0.375, 0.375, 0.2988], ["As", 0.125, 0.625, 0.2988], ["As", 0.375, 0.875, 0.2988], ["As", 0.625, 0.125, 0.2988], ["As", 0.875, 0.375, 0.2988], ["As", 0.625, 0.625, 0.2988], ["As", 0.875, 0.875, 0.2988], ["Ga", 0.0, 0.0, 0.2561], ["Ga", 0.25, 0.25, 0.2561], ["Ga", 0.0, 0.5, 0.2561], ["Ga", 0.25, 0.75, 0.2561], ["Ga", 0.5, 0.0, 0.2561], ["Ga", 0.75, 0.25, 0.2561], ["Ga", 0.5, 0.5, 0.2561], ["Ga", 0.75, 0.75, 0.2561], ["As", 0.125, 0.375, 0.2134], ["As", 0.375, 0.125, 0.2134], ["As", 0.125, 0.875, 0.2134], ["As", 0.375, 0.625, 0.2134], ["As", 0.625, 0.375, 0.2134], ["As", 0.875, 0.125, 0.2134], ["As", 0.625, 0.875, 0.2134], ["As", 0.875, 0.625, 0.2134], ["Ga", 0.0, 0.25, 0.1707], ["Ga", 0.25, 0.0, 0.1707], ["Ga", 0.0, 0.75, 0.1707], ["Ga", 0.25, 0.5, 0.1707], ["Ga", 0.5, 0.25, 0.1707], ["Ga", 0.75, 0.0, 0.1707], ["Ga", 0.5, 0.75, 0.1707], ["Ga", 0.75, 0.5, 0.1707], ["As", 0.125, 0.125, 0.128], ["As", 0.375, 0.375, 0.128], ["As", 0.125, 0.625, 0.128], ["As", 0.375, 0.875, 0.128], ["As", 0.625, 0.125, 0.128], ["As", 0.875, 0.375, 0.128], ["As", 0.625, 0.625, 0.128], ["As", 0.875, 0.875, 0.128], ["Ga", 0.9933, 0.0019, 0.0855], ["Ga", 0.2551, 0.2484, 0.0867], ["Ga", 0.9941, 0.5044, 0.0863], ["Ga", 0.2491, 0.7549, 0.0846], ["Ga", 0.4942, 0.0015, 0.0859], ["Ga", 0.7522, 0.2522, 0.0832], ["Ga", 0.4995, 0.4993, 0.0828], ["Ga", 0.7512, 0.7473, 0.0865], ["As", 0.1303, 0.3761, 0.0474], ["As", 0.3717, 0.1249, 0.0411], ["As", 0.1117, 0.8741, 0.0432], ["As", 0.3691, 0.6285, 0.0384], ["As", 0.6289, 0.3765, 0.0382], ["As", 0.8731, 0.1215, 0.0377], ["As", 0.6157, 0.8702, 0.0451], ["As", 0.8542, 0.6098, 0.045], ["Ga", 0.0136, 0.2545, 0.0037], ["Ga", 0.2185, 0.0195, 0.0035], ["Ga", 0.9885, 0.7301, 0.0069], ["Ga", 0.2164, 0.5191, 0.0012], ["Ga", 0.5177, 0.2287, 0.9997], ["Ga", 0.7194, 0.0033, 0.0013], ["Ga", 0.5152, 0.7353, 0.9972], ["Ga", 0.7083, 0.4957, 0.9799], ["O", 0.5159, 0.8021, 0.5206], ["O", 0.3211, 0.8867, 0.8898], ["O", 0.5915, 0.2159, 0.8995], ["O", 0.0713, 0.8478, 0.6548], ["O", 0.2348, 0.694, 0.7729], ["Si", 0.9764, 0.503, 0.9547], ["Si", 0.4906, 0.9951, 0.8226], ["O", 0.7457, 0.3589, 0.6639], ["O", 0.4021, 0.4608, 0.8127], ["Hf", 0.9777, 0.8737, 0.7135], ["O", 0.3649, 0.4131, 0.5247], ["O", 0.2548, 0.4931, 0.8715], ["O", 0.3285, 0.9905, 0.7323], ["Si", 0.9073, 0.1178, 0.8732], ["O", 0.129, 0.1483, 0.9727], ["O", 0.8441, 0.4805, 0.7223], ["Si", 0.1881, 0.4532, 0.9123], ["O", 0.1418, 0.2853, 0.5301], ["Si", 0.1578, 0.5966, 0.7494], ["O", 0.9252, 0.7946, 0.9618], ["O", 0.5049, 0.3872, 0.5857], ["O", 0.4755, 0.7925, 0.9447], ["O", 0.7067, 0.731, 0.8898], ["O", 0.1056, 0.1698, 0.4575], ["O", 0.153, 0.9773, 0.7966], ["O", 0.1559, 0.8403, 0.7194], ["O", 0.9448, 0.9208, 0.7696], ["Si", 0.7524, 0.9884, 0.649], ["Si", 0.2094, 0.6033, 0.5857], ["Si", 0.6707, 0.6369, 0.7742], ["Si", 0.3329, 0.0572, 0.6904], ["O", 0.408, 0.4484, 0.4485], ["Hf", 0.2672, 0.87, 0.7702], ["O", 0.9822, 0.1488, 0.7747], ["O", 0.0222, 0.5874, 0.7651], ["Si", 0.1909, 0.2081, 0.5671], ["Hf", 0.0688, 0.022, 0.6337], ["O", 0.4495, 0.6294, 0.8658], ["O", 0.4648, 0.985, 0.4776], ["O", 0.2482, 0.0916, 0.5466], ["O", 0.4352, 0.026, 0.9248], ["O", 0.4663, 0.4045, 0.8857], ["O", 0.8142, 0.9238, 0.6882], ["O", 0.7065, 0.7087, 0.56], ["O", 0.1471, 0.6139, 0.4502], ["Hf", 0.5646, 0.7564, 0.8603], ["O", 0.1303, 0.9227, 0.5808], ["O", 0.9393, 0.1918, 0.5147], ["O", 0.053, 0.5048, 0.9131], ["Si", 0.1867, 0.7656, 0.6735], ["O", 0.6491, 0.6552, 0.9787], ["O", 0.3451, 0.5616, 0.5851], ["O", 0.7663, 0.814, 0.4761], ["O", 0.553, 0.3086, 0.4953], ["O", 0.6233, 0.7287, 0.807], ["O", 0.903, 0.7223, 0.704], ["O", 0.3273, 0.8016, 0.6679], ["O", 0.5721, 0.065, 0.791], ["O", 0.3923, 0.0804, 0.8449], ["Si", 0.8854, 0.8709, 0.4922], ["O", 0.9683, 0.0206, 0.8432], ["O", 0.5507, 0.293, 0.7912], ["O", 0.707, 0.9157, 0.9521], ["O", 0.9156, 0.3851, 0.7876], ["Si", 0.2614, 0.9579, 0.5613], ["Si", 0.4426, 0.2524, 0.5936], ["O", 0.7622, 0.4879, 0.5824], ["O", 0.2515, 0.4049, 0.6652], ["Hf", 0.0216, 0.7824, 0.5553], ["O", 0.6156, 0.1264, 0.4427], ["Si", 0.0196, 0.175, 0.7237], ["Si", 0.5405, 0.3373, 0.9204], ["O", 0.2186, 0.0946, 0.8993], ["O", 0.9133, 0.261, 0.7114], ["Si", 0.3369, 0.0319, 0.8862], ["Si", 0.5656, 0.7088, 0.5529], ["Hf", 0.8448, 0.0995, 0.5523], ["O", 0.2953, 0.8827, 0.5223], ["O", 0.1536, 0.6349, 0.6992], ["O", 0.1736, 0.3104, 0.9141], ["O", 0.647, 0.4181, 0.9368], ["O", 0.8451, 0.5624, 0.9508], ["Si", 0.3941, 0.4991, 0.8598], ["Si", 0.7851, 0.6274, 0.5905], ["Si", 0.6159, 0.1857, 0.7692], ["Si", 0.1304, 0.1803, 0.9239], ["O", 0.806, 0.6029, 0.7862], ["O", 0.9878, 0.7702, 0.4987], ["Hf", 0.2858, 0.3388, 0.7167], ["Si", 0.5432, 0.1475, 0.6761], ["O", 0.168, 0.6884, 0.551], ["Si", 0.8651, 0.3803, 0.6886], ["Hf", 0.7693, 0.7465, 0.9444], ["O", 0.3006, 0.2642, 0.594], ["Hf", 0.4586, 0.8594, 0.6331], ["O", 0.6192, 0.6199, 0.4484], ["O", 0.9575, 0.3684, 0.9696], ["O", 0.4653, 0.019, 0.6689], ["O", 0.6014, 0.5139, 0.7762], ["O", 0.7891, 0.0682, 0.8919], ["Si", 0.4343, 0.4882, 0.5574], ["O", 0.9193, 0.6751, 0.5856], ["Si", 0.3762, 0.8884, 0.9363], ["O", 0.8905, 0.921, 0.5406], ["Si", 0.4211, 0.3555, 0.4835], ["O", 0.2259, 0.0457, 0.6589], ["Si", 0.8996, 0.5153, 0.7658], ["O", 0.4359, 0.4039, 0.7358], ["O", 0.9278, 0.982, 0.4668], ["O", 0.35, 0.2347, 0.4728], ["O", 0.9705, 0.4227, 0.6601], ["Si", 0.0464, 0.2631, 0.4933], ["O", 0.2801, 0.9069, 0.97], ["O", 0.8657, 0.0147, 0.6184], ["O", 0.4898, 0.1622, 0.5608], ["O", 0.3844, 0.1911, 0.6951], ["O", 0.2644, 0.4954, 0.9503], ["O", 0.9987, 0.1552, 0.9078], ["O", 0.0096, 0.0574, 0.6955], ["O", 0.5921, 0.1775, 0.7213], ["O", 0.0608, 0.5845, 0.986], ["Si", 0.4957, 0.4209, 0.779], ["Hf", 0.6896, 0.3529, 0.6084], ["Si", 0.4094, 0.8571, 0.4936], ["O", 0.5185, 0.2392, 0.6366], ["O", 0.7745, 0.2289, 0.5853], ["O", 0.4515, 0.2973, 0.9561], ["O", 0.8861, 0.2297, 0.8431], ["O", 0.5693, 0.9442, 0.8611], ["O", 0.7573, 0.2033, 0.7765], ["Hf", 0.6302, 0.0571, 0.9157], ["O", 0.6533, 0.8794, 0.6424], ["O", 0.6561, 0.695, 0.7295], ["O", 0.6237, 0.1163, 0.9755], ["Hf", 0.5507, 0.1356, 0.5032], ["O", 0.0114, 0.3852, 0.4724], ["O", 0.505, 0.7368, 0.5962], ["Hf", 0.1191, 0.5029, 0.6529], ["O", 0.7006, 0.0801, 0.5233], ["O", 0.1849, 0.6701, 0.6304], ["Si", 0.0153, 0.0084, 0.7983], ["O", 0.2016, 0.4634, 0.7473], ["O", 0.3666, 0.7824, 0.4564], ["O", 0.4182, 0.8854, 0.8037], ["O", 0.3638, 0.9432, 0.5947], ["Hf", 0.7456, 0.7478, 0.683], ["O", 0.0866, 0.162, 0.5977], ["O", 0.744, 0.6432, 0.6372], ["O", 0.6741, 0.1029, 0.6575], ["O", 0.1292, 0.4886, 0.5944], ["O", 0.5312, 0.5753, 0.5396], ["Si", 0.8774, 0.2511, 0.7958], ["O", 0.1504, 0.2219, 0.7254]]}, "definitions": "The barrier for holes is the channel's valence edge less the insulator's, and that for electrons is the insulator's conduction edge less the channel's. By our own rule, the glass's valence edge passes over one filled level for every 20 anions, which in oxides usually puts it 0.2 to 0.7 eV under the highest, and with nitrogen can put it further. Its conduction edge passes over up to as many empty levels that are spread over fewer than ten atoms.", "run_times": ["r²SCAN and HSE06 on the channel's crystal in our DFT code (8 atoms): 46 s on 16 vCPUs (Intel Xeon).", "melt, quench and vibrations of the glass with PET-MAD, 6 runs (111 atoms): 2,100 to 2,562 s each on 4 vCPUs (AMD EPYC).", "r²SCAN relaxation of the glass in our DFT code, 6 runs (111 atoms): 136 to 384 s each on 16 vCPUs (AMD EPYC, Intel Xeon).", "levels of the glass in our DFT code, once with HSE06 and twice with dielectric-dependent PBE0, 6 runs (111 atoms): 381 to 595 s each on 16 vCPUs (AMD EPYC, Intel Xeon).", "melt and quench of the insulator on the channel with PET-MAD, 10 runs (241 atoms): 856 to 1,447 s each on 16 vCPUs (AMD EPYC, Intel Xeon).", "r²SCAN relaxation of the stack in our DFT code, 10 runs (241 atoms): 224 to 733 s each on 16 vCPUs (AMD EPYC, Intel Xeon)."]}